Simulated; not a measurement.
{"formula": "RhIn3", "space_group": "P4_2/mnm", "property": "electron–phonon coupling and superconductivity", "method": {"name": "Harmonic phonons and their coupling to the electrons by linear response in r²SCAN, without spin–orbit coupling, and then the isotropic Eliashberg equations, with an assumed μ* of 0.13, the conventional value (arXiv:cond-mat/9604124), which we take at the phonons' root mean square energy", "program": "dft", "known_error": "In our tests on 39 superconductors it gave 0.3 to 5.5 times the measured transition temperature, and typically 1.3 times, on 20 its λ was typically 1.5 times the value inferred from experiment, and a few metals that hardly superconduct, or don't, got transitions of up to 12 K."}, "notes": ["The mesh of phonons stands for a supercell 12 Å wide. The electrons' smearing of 0.4 eV, with which the phonons were calculated, can hide a weak charge-density wave. For the sums over the Fermi surface, the phonons and their coupling were interpolated onto a much denser mesh.", "A transition temperature of zero means that none was found down to 0.1 K.", "Our own script gets the gap at 0 K, which is Δ and not 2Δ, from the isotropic transition by Mitrović's fit, the coherence length from that gap, and the penetration depth from λ and the plasma energy, as means over directions for a crystal without defects."], "caution": "Some of these results are doubtful; see the notes after them.", "values": {"electron_phonon_coupling_lambda": 0.42, "lambda_by_the_element_that_moves": {"Rh": 0.05, "In": 0.37}, "three_lowest_branches_share_of_lambda_percent": 21, "most_strongly_coupled_share_of_the_zone_that_gives_half_of_lambda_percent": 40, "superconducting_temperature_K": 0.19, "superconducting_temperature_at_other_mu_star_K": {"0.10": 0.4, "0.16": 0}, "superconducting_temperature_anisotropic_K": 0.26, "superconducting_temperature_by_mcmillans_formula_K": 0.22, "superconducting_temperature_by_allen_and_dynes_formula_K": 0.23, "superconducting_gap_meV": 0.028, "london_penetration_depth_nm": 91, "coherence_length_nm": 2900, "sommerfeld_coefficient_with_phonon_enhancement_mJ_per_K2_per_mol_of_formula_units": 2.5, "states_of_both_spins_at_fermi_level_per_eV_per_atom": 0.19, "plasma_energy_eV": 2.6, "root_mean_square_fermi_speed_1e6_m_per_s": 0.55, "coupling_weighted_logarithmic_mean_phonon_energy_meV": 7.1, "coupling_weighted_root_mean_square_phonon_energy_meV": 9.9, "lambda_times_mean_square_phonon_energy_meV2": 42, "phonon_energy_below_which_half_of_lambda_lies_meV": 7.0, "highest_phonon_energy_meV": 29}, "structure": {"cell": {"a": 7.027, "c": 7.189}, "sites": [["Rh", "4f", 0.1561, 0.1561, 0], ["In", "4c", 0, 0.5, 0], ["In", "8j", 0.3485, 0.3485, 0.2579]], "relaxed_in": "r²SCAN", "starting_structure": "a calculated one from the Materials Project"}, "ground_state": {"method": "r²SCAN", "program": "dft", "energy_above_hull_meV_per_atom": 0, "magnetic_order": "none"}, "notes_on_the_results": {"notes": ["The anisotropic transition temperature is from equations that let the gap vary over the Fermi surface, and follow the density of states away from the Fermi level. At a quarter of that temperature, the middle 90% of the states at the Fermi level have gaps of 0.017 to 0.053 meV, a spread of 104% of their mean. With a transition under 1 K, that spread is unsure, and isn't among the values.", "With an eighth of the points on the mesh for the Fermi surface, λ comes out 3% lower, and the transition within 0.1 K. The full mesh's density of states is within 3% of the converged one. The phonons' own mesh wasn't refined. At q = (0, 0, 0.5), q = (0.5, 0, 0) and q = (0.5, 0.5, 0.5) in the reciprocal axes of the cell that is given, where a distortion would double the primitive cell, the phonons are merely interpolated, so an instability there could be missed.", "The remaining notes are on the crystal's structure and ground state.", "Learned potentials relaxed some other structures of this formula and put them higher, and DFT didn't calculate them, so one may still be lower."]}, "run_times": {"this_property": ["r²SCAN single point, 2 runs (16 atoms): 10 s (36 k-points) and 25 s (250 k-points) on 4 vCPUs (AMD EPYC).", "r²SCAN relaxation (16 atoms, 108 k-points, 2 steps): 10 s on 16 vCPUs (AMD EPYC).", "r²SCAN DFPT electron–phonon coupling with its ground state, Boltzmann resistivity and Eliashberg equations (16 atoms, 108 k-points, 4-point q-mesh, 2,048-point fine k- and q-mesh): 84 min on 60 vCPUs (Intel Xeon).", "Together these used 84 vCPU-hours."]}}